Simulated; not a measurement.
{"title": "Selective deposition: a molecule's loss from a full layer of Si(nPr)(OMe)₃ [trimethoxy(propyl)silane] on TiN(111), with a full layer of O in the places of the next N, and H on one O in three, by H₂ [hydrogen]", "notation": "A star marks what is bound to the surface. Where an atom or a bond is called the face's, it may be the layer's.", "scope": "Only a few sorts of loss were searched, and “the by-product” is whatever leaves the layer. The co-reactant has to react within the layer. Any that splits elsewhere on the metal and diffuses in is left out. No other isomer of what leaves was searched.", "series": [{"series": "Selective deposition: a molecule's loss from a layer of Si(nPr)(OMe)₃ [trimethoxy(propyl)silane] on each surface, by H₂ [hydrogen]", "what_changes": "the surface"}, {"series": "Selective deposition: a molecule's loss from a layer of each inhibitor on TiN(111), with a full layer of O in the places of the next N, and H on one O in three, by H₂ [hydrogen]", "what_changes": "the inhibitor"}, {"series": "Selective deposition: a molecule's loss from a layer of Si(nPr)(OMe)₃ [trimethoxy(propyl)silane] on TiN(111), with a full layer of O in the places of the next N, and H on one O in three, by each co-reactant", "what_changes": "the co-reactant"}], "method": {"slab": "The slab was cut from the bulk crystal, with 7 atomic layers, of which 4 are Ti. The lowest 3 are held at the bulk's places. A held layer of O covers its back. Its pattern was then repeated in a wider cell. It carries a layer of SiC₅H₁₃O₂ from Si(nPr)(OMe)₃, held by Si–O bonds, in place of some of the face's H (Si(nPr)(OMe)₃ + H* → SiC₅H₁₃O₂* + CH₄O), with 3 in the cell, or 1.8 per nm². Learned potentials proposed that packing, and it's full by our own criterion. For each sort of loss up to three molecules were tried, from the half that the potential finds better held (or the nearest pairs, for a disulfide), and the easiest is given. A weaker one may go sooner, and the last ones later. For this record DFT relaxed all but the 84 held atoms of the slab's 256 (Ti₈₄Si₃C₁₅H₄₃N₆₃O₄₈), in a periodic cell of 13.69 by 13.69 Å at 120° (1.62 nm²) that is 30 Å high.", "dft": "Plane-wave PAW DFT, with a cutoff of 540 eV (around which the plane waves fade out), a 2×2 mesh of k-points shifted from Γ by 0.5 and 0.5 of a step, Gaussian smearing of 0.2 eV and a dipole correction. Each gas is one molecule in a box, at the same cutoff. Structures were converged on r²SCAN+rVV10's own forces, to 0.03 eV/Å unless a doubt says otherwise, by our optimiser, in which a learned potential only chooses the next point. Each energy is then a single point with a search for lower electronic states, magnetic ones included. The values in optB88-vdW, rev-vdW-DF2 and RPBE are such single points on r²SCAN+rVV10's structures, and not those methods' own minima or saddles. RPBE has no dispersion term, so can put a state that dispersion binds, as it does a large adsorbed molecule, far too high.", "search_for_poses": "The bound state is the lowest unreacted one that the searches for reactions met, so only places near the reacting sites were tried.", "search_for_reactions": "The sorts of reaction were chosen by rule, from the molecule's groups and the face's sites. Each was searched with the potential PET-MAD (PET-MAD-S 1.6, learned from r²SCAN without spin), with D3(BJ) added, from many docked starts at a few sites of each kind, by climbing from half-made bonds and by driving them. DFT followed the likeliest paths of the likeliest sorts, going by their tops and by how firmly their products are held. A product is its own path's, and a lower one may lie at another site. A saddle has a negative curvature in DFT, and was followed down on both sides. No barrier was searched for between the gas, the bound state and a path's own start. A lower path, or another reaction altogether, may exist.", "warnings": "The optimiser's points go through the program's interface for dynamics, which can warn of a trajectory's energy whenever the search jumps to an unrelated structure. A real change of electronic state at a given structure shows against its single point, and is then listed as a doubt.", "states": "All of these are r²SCAN+rVV10's, unless a key names another method. An atom's number is its place in the cell, and a bonded neighbour is any atom within about 1.3 times the sum of the covalent radii, which at a saddle can be a mere contact. Energies count from the surface before the step, with any arriving gas far away. An imaginary wavenumber is from DFT's curvature along a direction that the optimiser's model gave, so its size is a lower limit. Where a molecule has no bound empty level, its LUMO is a state of its box. A d band's centre is taken from 10 eV below the Fermi level to 5 eV above. The dipole is the whole cell's, and is positive where its positive end is on top. Lists of vibrations hold the other atoms still, and so can give a smaller imaginary one. Positions are those of the molecule and the atoms that hold it, with the vacuum along +z."}, "known_errors": ["This method's transition states missed our check against measurements: r²SCAN+rVV10 put 18 of 19, mostly of small molecules on silicon and metals, lower against the gas than experiments do, and was off by 0.38 eV on average (76% of their mean size, or 3.7 decades in a rate at 250 °C), and rev-vdW-DF2 by 0.30 eV (59%). A second check judged r²SCAN+rVV10's mean errors by pass marks that we fixed beforehand. Its measurements are mostly of small molecules, and its desorptions mostly of weakly bound ones, near 200 K. The 55 free-energy barriers to desorption from metals were 22% off, mostly too high, which passes, but is no better than guessing one value for all (rev-vdW-DF2 was 30% off, mostly too low, and misses). Without Au and Ag r²SCAN+rVV10's error is 32%, which would miss. The 31 on bare oxides and graphite were 18% off, which passes (rev-vdW-DF2 was 29% off, and misses). The 20 prefactors of desorption were 1.5 decades off, mostly too high, which only just passes, but is no better than guessing one value for all. The 16 free-energy barriers to a first reaction on metals were 26% off, mostly too low, which misses (rev-vdW-DF2 was 26% off, mostly too low, and misses). The 14 free-energy barriers to a layer's decomposition on metals were 51% off, mostly too high, which misses, and is no better than guessing one value for all (rev-vdW-DF2 was 50% off, and misses). The worst was four times too high, in a perfect layer that left its fragments no free site, and 3 more layers gave no value. The 10 chances that a precursor reacts at a collision were 4.2 decades off, too high in 8, which misses, and is no better than guessing one value for all (rev-vdW-DF2 was 4.0 decades off, too high in 8, and misses). About half of those references are our estimates from the dose that saturates a face, whereas the calculation is for its best site. The 12 chances that H₂ or CH₄ reacts at a collision with a metal were 1.6 decades off, too high in 12, which passes (rev-vdW-DF2 was 1.0 decades off, too high in 10, and passes). The 43 full layers' densities were 27% off, which misses. On metals the outcome was right for 42 of 43 molecules that react on heating, and 18 of 27 that leave whole, which misses. Another 5 of its slowest cases hadn't ended. No rate was checked for a precursor of Mo, Ru or Hf, on a native oxide, or for any precursor on a layer.", "Outside the rates, energies are electronic ones, extrapolated to no smearing, with no zero-point, thermal or entropy terms and no spin–orbit coupling. They hold for this slab and coverage, and the slab's size wasn't varied for this case.", "The layer is one small, perfect patch, and its neighbours' rearranging adds noise to every energy. A molecule beside a gap, a step or an earlier loss may go much sooner. One that has made further bonds to the face or to its neighbours, which this layer leaves out, may go much later.", "These are calculated steps on ideal slabs, and no forecast of whether or where a film grows, even where the methods agree. A rule that we built on such steps called 22 of 50 published cases of selective deposition rightly (44%), where always saying “no selectivity” gets 25.", "Our oxidised TiN ends in a closed, ordered layer, in which each O is bonded to three Ti, with no terminal OH or open Ti. In r²SCAN+rVV10 at 250 °C, eight inhibitors reacted 3 to 26 decades more slowly on it than on our amorphous TiO₂, so a real, disordered oxide on TiN may be far more reactive."], "doubts": ["The full, ordered layer is an idealised ending."], "binding": {"value": {"quantity": "adsorption energy, which is negative where it binds. With its sign turned it's the barrier to desorption, if none lies in the way of adsorption", "eV": {"r²SCAN+rVV10": -0.12, "optB88-vdW": -0.15, "rev-vdW-DF2": -0.1, "RPBE": 0.12}, "agreement": "The slab's 3 methods with dispersion agree on the sign, and span 0.05 eV, or 42% of r²SCAN+rVV10's value. RPBE, without dispersion, has the opposite sign to r²SCAN+rVV10."}, "held_by": "no bond or hydrogen bond, going by distances", "shortest_distances_Å": {"its H to the face's O": 2.58}, "states": {"the surface alone": {"bonded_neighbours_Å": {"Ti142": "O160 1.96, O166 1.96, O148 2.10, N121 2.05, N106 2.13, N119 2.14", "O166": "Ti142 1.96, Ti129 1.96, Ti139 1.98"}, "bader_charges_e": {"Ti142": 2.01, "O166": -1.22}, "work_function_eV": 3.04, "d_band_centres_from_the_fermi_level_eV": {"Ti142": 0.64}, "dipole_e_Å": 2.59}, "the free molecule": {"bonded_neighbours_Å": {"H257": "H258 0.74", "H258": "H257 0.74"}, "bader_charges_e": {"H257": 0.0, "H258": 0.0}, "homo_lumo_gap_eV": {"r²SCAN+rVV10": 10.91}}, "the bound molecule": {"bonded_neighbours_Å": {"Ti142": "O160 1.96, O166 1.96, O148 2.10, N121 2.05, N106 2.12, N119 2.14", "O166": "Ti129 1.96, Ti142 1.96, Ti139 1.98", "H257": "H258 0.75", "H258": "H257 0.75"}, "bader_charges_e": {"Ti142": 2.01, "O166": -1.23, "H257": -0.04, "H258": 0.04, "sum over the atoms from the gas": 0.0}, "work_function_eV": 3.06, "dipole_e_Å": 2.56}}, "vibrations": {"method": "r²SCAN+rVV10, harmonic, with imaginary wavenumbers written as negative", "moving_atoms": "H2", "zero_point_energy_less_the_reactants_eV": 0.06, "wavenumbers_per_cm": [4356, 349, 198, 166, 142, 122]}, "positions_Å": "N106 7.50 -0.55 13.06; N119 6.51 2.26 13.06; N121 4.55 0.00 13.06; Ti129 5.21 3.40 14.33; Ti139 3.28 1.20 14.25; Ti142 6.13 0.53 14.26; O148 7.83 1.12 15.35; O160 5.88 -1.14 15.26; O166 4.91 1.70 15.27; H257 4.64 0.04 18.14; H258 4.77 0.45 17.52"}, "reactions": [{"sort": "the group's replacement by the co-reactant", "equation": "C₅H₁₃O₃Si* + H₂ → C₅H₁₄O₃Si + H*", "reacting_bonds": {"where_the_path's_search_began": "at a Ti atom bonded to three N and three O, for the first molecule that was tried", "bonds_to_form": ["H258–O162"], "bonds_to_break": ["H257–H258"], "pairs_that_the_search_drew_together": ["H257–Ti127"], "bonds_free_to_break_or_stay": ["O162–Ti127", "O162–Ti137", "O162–Ti144"]}, "outcome": "One saddle was found on the path.", "values": [{"quantity": "barrier, from the bound molecule to the highest saddle", "eV": {"r²SCAN+rVV10": 2.51, "optB88-vdW": 2.58, "rev-vdW-DF2": 2.49, "RPBE": 2.42}, "agreement": "The slab's 3 methods with dispersion span 0.09 eV, or 4% of r²SCAN+rVV10's value."}, {"quantity": "energy of the highest saddle, from the reactants apart", "eV": {"r²SCAN+rVV10": 2.39, "optB88-vdW": 2.43, "rev-vdW-DF2": 2.38, "RPBE": 2.54}, "agreement": "The slab's 3 methods with dispersion agree on the sign, and span 0.05 eV, or 2% of r²SCAN+rVV10's value. RPBE, without dispersion, has the same sign as r²SCAN+rVV10."}, {"quantity": "reaction energy with all the products on the surface, from the reactants apart", "eV": {"r²SCAN+rVV10": 1.31, "optB88-vdW": 1.33, "rev-vdW-DF2": 1.23, "RPBE": 0.56}, "agreement": "The slab's 3 methods with dispersion agree on the sign, and span 0.10 eV, or 8% of r²SCAN+rVV10's value. RPBE, without dispersion, has the same sign as r²SCAN+rVV10."}, {"quantity": "reaction energy with the by-product in the gas, from the reactants apart", "eV": {"r²SCAN+rVV10": 2.56, "optB88-vdW": 2.8, "rev-vdW-DF2": 2.38, "RPBE": 0.26}, "agreement": "The slab's 3 methods with dispersion agree on the sign, and span 0.42 eV, or 16% of r²SCAN+rVV10's value. RPBE, without dispersion, has the same sign as r²SCAN+rVV10."}, {"quantity": "desorption energy of the by-product, which includes the surface's relaxation afterwards, with no barrier searched for", "eV": {"r²SCAN+rVV10": 1.25, "optB88-vdW": 1.47, "rev-vdW-DF2": 1.15, "RPBE": -0.3}, "agreement": "The slab's 3 methods with dispersion agree on the sign, and span 0.32 eV, or 26% of r²SCAN+rVV10's value. RPBE, without dispersion, has the opposite sign to r²SCAN+rVV10."}], "states": [{"state": "the path's start", "is": "a minimum", "energy_eV": -0.12, "lengths_Å": {"H258–O162": 7.3, "H257–H258": 0.75, "H257–Ti127": 7.4, "O162–Ti127": 2.18, "O162–Ti137": 2.21, "O162–Ti144": 2.19}, "bonded_neighbours_Å": {"Ti127": "O170 1.99, O154 2.11, O162 2.18, N116 2.04, N112 2.04, N123 2.09", "Ti137": "O152 1.99, O171 1.99, O162 2.21, N126 2.06, N108 2.10, N116 2.12", "Ti144": "O168 1.97, O150 1.99, O162 2.19, N117 2.06, N108 2.11, N123 2.11", "O162": "Si236 1.67, Ti127 2.18, Ti144 2.19, Ti137 2.21", "H257": "H258 0.75", "H258": "H257 0.75"}, "bader_charges_e": {"Ti127": 1.93, "Ti137": 1.95, "Ti144": 1.97, "O162": -1.56, "H257": -0.04, "H258": 0.04, "sum over the atoms from the gas": 0.0}, "work_function_eV": 3.06, "dipole_e_Å": 2.56}, {"state": "the saddle", "is": "a saddle", "energy_eV": 2.39, "lengths_Å": {"H258–O162": 1.48, "H257–H258": 0.81, "H257–Ti127": 2.22, "O162–Ti127": 3.08, "O162–Ti137": 3.2, "O162–Ti144": 2.01}, "angles_deg": {"H257–H258–O162": 171, "Ti127–O162–H258": 48, "Ti137–O162–H258": 35, "Ti144–O162–H258": 97}, "imaginary_wavenumber_per_cm": 204, "bonded_neighbours_Å": {"Ti127": "O170 1.99, O154 2.10, N112 2.02, N116 2.05, N123 2.12", "Ti137": "H257 1.96, O171 2.00, O152 2.03, N126 2.04, N116 2.11, N108 2.12", "Ti144": "O150 1.99, O168 1.99, O162 2.01, N123 2.16, N117 2.16, N108 2.19", "O162": "Si236 1.62, Ti144 2.01", "H257": "H258 0.81, Ti137 1.96", "H258": "H257 0.81"}, "bader_charges_e": {"Ti127": 1.84, "Ti137": 1.83, "Ti144": 1.96, "O162": -1.49, "H257": -0.25, "H258": 0.2}, "work_function_eV": 3.34, "dipole_e_Å": 2.32}, {"state": "the path's end", "is": "a minimum", "energy_eV": 1.31, "lengths_Å": {"H258–O162": 0.97, "H257–H258": 1.81, "H257–Ti127": 2.02, "O162–Ti127": 4.04, "O162–Ti137": 4.27, "O162–Ti144": 4.12}, "bonded_neighbours_Å": {"Ti127": "O170 1.98, O154 2.10, H257 2.02, N112 2.04, N116 2.05, N123 2.10", "Ti137": "O171 1.99, O152 1.99, H257 2.03, N126 2.04, N108 2.11, N116 2.12", "Ti144": "O168 1.97, O150 1.99, H257 2.02, N117 2.05, N123 2.11, N108 2.11", "O162": "H258 0.97, Si236 1.62", "H257": "Ti127 2.02, Ti144 2.02, Ti137 2.03", "H258": "O162 0.97"}, "bader_charges_e": {"Ti127": 1.88, "Ti137": 1.9, "Ti144": 1.91, "O162": -1.46, "H257": -0.66, "H258": 0.61}, "work_function_eV": 3.39, "dipole_e_Å": 2.27, "other_bonds_since_the_reactants": "Ti137–H257 and Ti144–H257 formed"}, {"state": "the surface after the step", "is": "a minimum", "lengths_Å": {"H257–Ti127": 2.0}, "bonded_neighbours_Å": {"Ti127": "O170 1.99, O154 2.13, H257 2.00, N116 2.03, N112 2.04, N123 2.09", "Ti137": "O171 1.99, O152 1.99, H257 2.01, N126 2.05, N108 2.10, N116 2.12", "Ti144": "O168 1.97, O150 1.99, H257 2.01, N117 2.05, N123 2.11, N108 2.11", "H257": "Ti127 2.00, Ti137 2.01, Ti144 2.01"}, "bader_charges_e": {"Ti127": 1.88, "Ti137": 1.9, "Ti144": 1.92, "H257": -0.65}, "work_function_eV": 3.23, "dipole_e_Å": 2.41, "other_bonds_since_the_reactants": "Ti137–H257 and Ti144–H257 formed"}, {"state": "the leaving gas", "is": "a molecule of SiC₅H₁₄O₃", "lengths_Å": {"H258–O162": 0.96}, "bonded_neighbours_Å": {"O162": "H258 0.96, Si236 1.64", "H258": "O162 0.96"}, "bader_charges_e": {"O162": -1.43, "H258": 0.6}, "homo_lumo_gap_eV": {"r²SCAN+rVV10": 6.63}}], "vibrations_at_its_top": {"method": "r²SCAN+rVV10, harmonic, with imaginary wavenumbers written as negative", "moving_atoms": "C5H16O4Si", "zero_point_energy_less_the_reactants_eV": 0.15, "wavenumbers_per_cm": [3246, 3115, 3106, 3094, 3090, 3084, 3076, 3050, 3027, 3016, 3015, 3011, 3003, 2980, 2966, 1500, 1494, 1493, 1488, 1487, 1481, 1477, 1471, 1463, 1434, 1391, 1360, 1323, 1251, 1234, 1231, 1202, 1199, 1180, 1167, 1112, 1080, 1069, 1042, 1019, 1012, 976, 933, 914, 900, 862, 802, 785, 764, 696, 658, 564, 510, 473, 432, 411, 384, 360, 352, 287, 285, 253, 241, 219, 197, 187, 164, 161, 139, 126, 118, 97, 80, 77, 57, 37, 23, -162]}, "positions_Å": {"the saddle": "N108 4.53 7.91 13.11; N112 -0.31 6.21 13.07; N116 2.61 5.62 13.07; N117 3.59 10.71 13.07; N123 1.66 8.47 13.12; N126 5.54 5.06 13.05; Ti127 1.28 6.69 14.21; Ti137 4.28 6.14 14.25; Ti144 3.25 9.07 14.44; O150 4.97 9.65 15.25; O152 3.93 4.40 15.25; O154 0.02 7.90 15.37; O162 2.97 8.27 16.26; O168 1.89 10.28 15.24; O170 0.96 5.03 15.26; O171 5.87 6.76 15.28; Si236 2.49 8.36 17.80; C237 2.99 4.34 19.03; C238 2.23 5.56 18.53; C239 3.05 6.85 18.71; H240 2.40 3.43 18.94; H241 3.91 4.20 18.45; H242 3.27 4.46 20.08; H243 1.96 5.41 17.48; H244 1.28 5.66 19.06; H245 3.13 7.09 19.78; H246 4.08 6.67 18.38; C247 0.10 9.61 18.23; O248 0.82 8.44 17.80; H249 0.22 10.42 17.50; H250 -0.95 9.35 18.28; H251 0.46 9.94 19.21; C252 3.34 10.93 18.03; O253 3.07 9.66 18.60; H254 3.99 10.85 17.16; H255 2.42 11.42 17.69; H256 3.82 11.55 18.78; H257 2.88 6.08 15.62; H258 2.99 6.85 15.83", "the surface after the step": "N108 4.55 7.89 13.05; N112 -0.33 6.20 13.06; N116 2.61 5.64 13.06; N117 3.60 10.72 13.05; N123 1.63 8.46 13.07; N126 5.54 5.06 13.05; Ti127 1.30 6.72 14.18; Ti137 4.29 6.17 14.24; Ti144 3.27 9.08 14.24; O150 4.90 9.59 15.25; O152 3.91 4.51 15.26; O154 0.01 7.90 15.39; O168 1.96 10.14 15.27; O170 0.99 5.09 15.27; O171 5.88 6.78 15.28; H257 2.93 7.33 15.17"}}, {"sort": "the group's removal with the co-reactant", "equation": "C₅H₁₃O₂Si* + H₂ → C₅H₁₄O₂Si + H*", "reacting_bonds": {"where_the_path's_search_began": "with its hydrogen going to an O atom bonded to one Si and three Ti, for the second molecule that was tried", "bonds_to_form": ["Si194–H257", "H258–O167"], "bonds_to_break": ["H257–H258", "Si194–O167"]}, "outcome": "One saddle was found on the path. Another proposed path has a saddle 0.14 eV lower in r²SCAN+rVV10, but was passed over, as its product was poorer or its other stages higher or not found.", "values": [{"quantity": "barrier, from the bound molecule to the highest saddle", "eV": {"r²SCAN+rVV10": 2.92, "optB88-vdW": 2.91, "rev-vdW-DF2": 2.81, "RPBE": 2.71}, "agreement": "The slab's 3 methods with dispersion span 0.11 eV, or 4% of r²SCAN+rVV10's value."}, {"quantity": "energy of the highest saddle, from the reactants apart", "eV": {"r²SCAN+rVV10": 2.8, "optB88-vdW": 2.76, "rev-vdW-DF2": 2.71, "RPBE": 2.83}, "agreement": "The slab's 3 methods with dispersion agree on the sign, and span 0.09 eV, or 3% of r²SCAN+rVV10's value. RPBE, without dispersion, has the same sign as r²SCAN+rVV10."}, {"quantity": "reaction energy with all the products on the surface, from the reactants apart", "eV": {"r²SCAN+rVV10": 1.19, "optB88-vdW": 1.16, "rev-vdW-DF2": 1.12, "RPBE": 0.74}, "agreement": "The slab's 3 methods with dispersion agree on the sign, and span 0.07 eV, or 6% of r²SCAN+rVV10's value. RPBE, without dispersion, has the same sign as r²SCAN+rVV10."}, {"quantity": "reaction energy with the by-product in the gas, from the reactants apart", "eV": {"r²SCAN+rVV10": 2.25, "optB88-vdW": 2.44, "rev-vdW-DF2": 2.05, "RPBE": 0.12}, "agreement": "The slab's 3 methods with dispersion agree on the sign, and span 0.39 eV, or 17% of r²SCAN+rVV10's value. RPBE, without dispersion, has the same sign as r²SCAN+rVV10."}, {"quantity": "desorption energy of the by-product, which includes the surface's relaxation afterwards, with no barrier searched for", "eV": {"r²SCAN+rVV10": 1.06, "optB88-vdW": 1.27, "rev-vdW-DF2": 0.93, "RPBE": -0.62}, "agreement": "The slab's 3 methods with dispersion agree on the sign, and span 0.34 eV, or 32% of r²SCAN+rVV10's value. RPBE, without dispersion, has the opposite sign to r²SCAN+rVV10."}], "states": [{"state": "the saddle", "is": "a saddle", "energy_eV": 2.8, "lengths_Å": {"Si194–H257": 1.76, "H258–O167": 1.47, "H257–H258": 0.85, "Si194–O167": 2.42}, "angles_deg": {"H258–H257–Si194": 80, "O167–Si194–H257": 65, "H257–H258–O167": 167, "Si194–O167–H258": 48}, "imaginary_wavenumber_per_cm": 630, "bonded_neighbours_Å": {"O167": "Ti130 2.07, Ti140 2.08, Ti145 2.12", "Si194": "O211 1.61, O206 1.64, H257 1.76, H258 1.81, C197 1.83", "H257": "H258 0.85, Si194 1.76", "H258": "H257 0.85, Si194 1.81"}, "bader_charges_e": {"O167": -1.32, "Si194": 3.1, "H257": -0.34, "H258": 0.26}, "work_function_eV": 2.86, "dipole_e_Å": 2.75}, {"state": "the path's end", "is": "a minimum", "energy_eV": 1.19, "lengths_Å": {"Si194–H257": 1.51, "H258–O167": 0.96, "H257–H258": 1.87, "Si194–O167": 3.44}, "bonded_neighbours_Å": {"O167": "H258 0.96, Ti130 2.11, Ti140 2.11, Ti145 2.12", "Si194": "H257 1.51, O206 1.63, O211 1.63, C197 1.84", "H257": "Si194 1.51", "H258": "O167 0.96"}, "bader_charges_e": {"O167": -1.32, "Si194": 3.1, "H257": -0.72, "H258": 0.6}, "work_function_eV": 3.16, "dipole_e_Å": 2.48}, {"state": "the surface after the step", "is": "a minimum", "lengths_Å": {"H258–O167": 0.96}, "bonded_neighbours_Å": {"O167": "H258 0.96, Ti130 2.12, Ti140 2.13, Ti145 2.13", "H258": "O167 0.96"}, "bader_charges_e": {"O167": -1.31, "H258": 0.6}, "work_function_eV": 3.14, "dipole_e_Å": 2.5}]}], "rates": {"about": "Rates are by transition-state theory, from each named method's energies on r²SCAN+rVV10's structures, with a value for each temperature. The spread is the range of the methods' logarithms. rev-vdW-DF2 and optB88-vdW are close kin, so their agreement shows little. Gases are ideal, with their translation, rigid rotation, symmetry number and spin. Calculated vibrations are r²SCAN+rVV10's harmonic ones, of the whole molecule and of the surface's light atoms that it engages. A small imaginary one counts as real, and any under 50 cm⁻¹ is raised to that. Estimated vibrations come from a rule of ours, which turns a gas's rigid motions into soft vibrations and is fitted to calculated ones, so their prefactors are only typical ones. On 919 calculated states, most of them outside that fit, it misses the free energy's thermal part by 12% on average (about 13-fold in a rate at 280 °C), and by far more with bulky ligands, so it's shifted to match a like calculated state where there is one. Every site is taken to cover 0.2 nm², to match the calculated one, to ignore its neighbours and to trap each molecule that strikes it while it's empty. Desorption follows from that by detailed balance. “At once” marks a constant over kT/h, about 10¹³ s⁻¹, where this theory fails and no spread is given. A reaction's rate is how fast an unreacted site is converted for good, if that were its only reaction. A layer's group that leaves as a molecule counts as lost only once it's in the gas. The rate includes the wait for a molecule, so it can't exceed the collisions, and methods that all reach that limit may still differ on the barrier. Tunnelling, other conformers and a weakly bound molecule's free gliding are left out, so the spread isn't the whole error. These are single steps on an ideal face, and not rates of growth.", "celsius": [150, 250, 350, 450], "gas_pressure_Pa": 10, "log10_collisions_with_a_site_per_second": [5.3, 5.2, 5.2, 5.1], "the_whole_molecule": {"vibrations": "calculated", "entropy_of_adsorption_J_per_mol_K_at_250_C_and_1_bar": -76, "desorption": {"log10_prefactor_per_second_at_250_C": 13.0, "arrhenius_activation_energy_eV_at_250_C": {"r²SCAN+rVV10": 0.03, "rev-vdW-DF2": 0.01, "optB88-vdW": 0.06}, "log10_rate_constant_per_second": {"r²SCAN+rVV10": [12.6, 12.7, 12.7, 12.7], "rev-vdW-DF2": [12.8, 12.8, 12.8, 12.8], "optB88-vdW": [12.3, 12.4, 12.5, 12.5], "spread": [0.5, 0.4, 0.3, 0.3]}}, "log10_share_of_sites_taken_if_it_did_not_react": {"r²SCAN+rVV10": [-7.4, -7.5, -7.5, -7.6], "rev-vdW-DF2": [-7.5, -7.6, -7.7, -7.7], "optB88-vdW": [-7.0, -7.2, -7.3, -7.4], "spread": [0.5, 0.4, 0.4, 0.3]}}, "reactions": [{"equation": "C₅H₁₃O₃Si* + H₂ → C₅H₁₄O₃Si + H*", "vibrations": "calculated", "over_its_transition_state_from_the_bound_molecule": {"log10_prefactor_per_second_at_250_C": 10.6, "arrhenius_activation_energy_eV_at_250_C": {"r²SCAN+rVV10": 2.52, "rev-vdW-DF2": 2.5, "optB88-vdW": 2.59}, "log10_rate_constant_per_second": {"r²SCAN+rVV10": [-19.4, -13.7, -9.8, -7.0], "rev-vdW-DF2": [-19.2, -13.5, -9.6, -6.8], "optB88-vdW": [-20.3, -14.4, -10.4, -7.5], "spread": [1.1, 0.9, 0.8, 0.7]}}, "log10_reverse_rate_constant_per_second": {"r²SCAN+rVV10": [-0.5, 1.9, 3.5, 4.7], "rev-vdW-DF2": [-1.4, 1.1, 2.9, 4.1], "optB88-vdW": [-0.8, 1.7, 3.3, 4.5], "spread": [0.9, 0.8, 0.6, 0.6]}, "desorption_of_its_by_product": {"log10_prefactor_per_second_at_250_C": 19.6, "arrhenius_activation_energy_eV_at_250_C": {"r²SCAN+rVV10": 1.15, "rev-vdW-DF2": 1.05, "optB88-vdW": 1.37}, "log10_rate_constant_per_second": {"r²SCAN+rVV10": [5.9, 8.5, 10.3, 11.6], "rev-vdW-DF2": [7.0, 9.4, 11.0, 12.2], "optB88-vdW": [3.2, 6.4, 8.5, 10.0], "spread": [3.8, 3.0, 2.5, 2.2]}}, "log10_chance_that_a_colliding_molecule_reacts_before_it_leaves": {"r²SCAN+rVV10": [-32.0, -26.4, -22.5, -19.7], "rev-vdW-DF2": [-31.9, -26.3, -22.4, -19.6], "optB88-vdW": [-32.5, -26.8, -22.8, -20.0], "spread": [0.6, 0.5, 0.4, 0.4]}, "log10_rate_per_site_per_second_if_it_were_the_only_reaction": {"r²SCAN+rVV10": [-26.8, -21.2, -17.3, -14.6], "rev-vdW-DF2": [-26.7, -21.1, -17.3, -14.5], "optB88-vdW": [-27.3, -21.6, -17.7, -14.9], "spread": [0.6, 0.5, 0.4, 0.4]}}, {"equation": "C₅H₁₃O₂Si* + H₂ → C₅H₁₄O₂Si + H*", "vibrations": "calculated and estimated", "over_its_transition_state_from_the_bound_molecule": {"log10_prefactor_per_second_at_250_C": 10.6, "log10_rate_constant_per_second": {"r²SCAN+rVV10": [-24.4, -17.7, -13.1, -9.9], "rev-vdW-DF2": [-23.1, -16.6, -12.3, -9.1], "optB88-vdW": [-24.2, -17.5, -13.0, -9.8], "spread": [1.3, 1.1, 0.8, 0.8]}}, "log10_rate_per_site_per_second_if_it_were_the_only_reaction": {"r²SCAN+rVV10": [-31.7, -25.1, -20.7, -17.5], "rev-vdW-DF2": [-30.6, -24.2, -19.9, -16.8], "optB88-vdW": [-31.2, -24.7, -20.3, -17.1], "spread": [1.1, 0.9, 0.8, 0.7]}}]}, "run_times": ["r²SCAN+rVV10 relaxation, with the learned potential PET-MAD choosing the steps, 8 runs (256 to 258 atoms): 312 to 738 s each on 32 vCPUs (AMD EPYC, Intel Xeon).", "r²SCAN+rVV10 single point, with a search for lower electronic states, 15 runs (235 to 258 atoms): 1,050 to 3,317 s each on 32 vCPUs (AMD EPYC, Intel Xeon).", "r²SCAN+rVV10 relaxation of a molecule in the DFT code, with the learned potential PET-MAD choosing the steps, 3 runs (2 to 23 atoms): 13 to 99 s each on 8 vCPUs (AMD EPYC, Intel Xeon).", "r²SCAN+rVV10 single point of a molecule in the DFT code, with a search for lower electronic states, 3 runs (2 to 23 atoms): 18 to 169 s each on 8 vCPUs (AMD EPYC, Intel Xeon).", "search for the step's paths with the learned potential PET-MAD and D3(BJ), 2 runs (258 atoms): 7,681 to 8,925 s each on 32 vCPUs (AMD EPYC, Intel Xeon).", "r²SCAN+rVV10 search for saddles and their ends in the DFT code, with the learned potential PET-MAD choosing the steps, 2 runs (258 atoms): 5,292 to 6,324 s each on 32 vCPUs (AMD EPYC, Intel Xeon).", "r²SCAN+rVV10 relaxation, with the learned potential PET-MAD choosing the steps, 2 runs (235 to 236 atoms): 1,095 to 1,105 s each on 16 vCPUs (Intel Xeon).", "a run of the DFT code that needed more memory (235 atoms): 916 s on 16 vCPUs (AMD EPYC).", "anneals by molecular dynamics, and relaxations with a learned potential, and not DFT, 2 runs (235 to 236 atoms): 65 to 77 s each on one shared H100.", "rev-vdW-DF2 single point of a molecule in the DFT code, with a search for lower electronic states, 3 runs (2 to 23 atoms): 10 to 71 s each on 8 vCPUs (AMD EPYC, Intel Xeon).", "optB88-vdW single point of a molecule in the DFT code, with a search for lower electronic states, 3 runs (2 to 23 atoms): 10 to 46 s each on 8 vCPUs (AMD EPYC, Intel Xeon).", "RPBE single point of a molecule in the DFT code, with a search for lower electronic states, 3 runs (2 to 23 atoms): 6 to 28 s each on 8 vCPUs (AMD EPYC, Intel Xeon).", "rev-vdW-DF2 single point, with a search for lower electronic states (256 atoms): 1,751 s on 32 vCPUs (Intel Xeon).", "optB88-vdW single point, with a search for lower electronic states (256 atoms): 517 s on 32 vCPUs (AMD EPYC).", "RPBE single point, with a search for lower electronic states (256 atoms): 565 s on 32 vCPUs (AMD EPYC).", "rev-vdW-DF2 single points on 4 structures in the DFT code, with a search for lower electronic states, 2 runs (258 atoms): 2,059 to 4,286 s each on 32 vCPUs (Intel Xeon).", "optB88-vdW single points on 4 structures in the DFT code, with a search for lower electronic states, 2 runs (258 atoms): 2,854 to 3,714 s each on 32 vCPUs (AMD EPYC, Intel Xeon).", "RPBE single points on 4 structures in the DFT code, with a search for lower electronic states, 2 runs (258 atoms): 2,426 to 3,479 s each on 32 vCPUs (Intel Xeon).", "r²SCAN+rVV10 single point, with a search for lower electronic states (236 atoms): 2,087 s on 16 vCPUs (AMD EPYC).", "r²SCAN+rVV10 force constants by finite differences in the DFT code, 11 runs (256 to 258 atoms): 1,457 to 12,117 s each on 32 vCPUs (AMD EPYC, Intel Xeon).", "r²SCAN+rVV10 force constants by finite differences in the DFT code, 2 runs (2 to 23 atoms): 25 to 1,995 s each on 8 vCPUs (AMD EPYC, Intel Xeon).", "r²SCAN+rVV10 force constants by finite differences in the DFT code (235 atoms): 571 s on 16 vCPUs (AMD EPYC)."]}